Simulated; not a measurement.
{"formula": "K2ZnF4", "space_group": "I4/mmm", "property": "Seebeck coefficient against doping and temperature", "of": {"carriers": "holes"}, "method": {"name": "Boltzmann equation at a constant relaxation time, on HSE06's bands with spin–orbit coupling, as our own script fitted them to its levels and r²SCAN's", "program": "The DFT code and BoltzTraP2 26.3.1", "known_error": "In our only tests with gaps over 1 eV in r²SCAN, on three oxides and TiCoSb, whose gaps reach 2.2 eV, it fell short of all 14 measured coefficients, typically by a third."}, "notes": ["BoltzTraP2 interpolated the bands from 138 k-points that symmetry leaves distinct, and misses further points near the edges by about 1 meV.", "Each mass is that of one parabolic band with as many holes and the same conductivity or Seebeck coefficient.", "While one sign of carrier conducts, the coefficient depends on how the relaxation time changes with energy, and not on its length. The second set of values has scattering in proportion to the density of states, which in doped crystals missed measurements by more, nearly always falling short, and sometimes had the wrong sign.", "Doping only moves the Fermi level in the static crystal's bands, which is crude at 10²¹ per cm³. Phonon drag and polarons are left out, and whether the crystal can be so doped or so heated isn't calculated.", "The remaining notes are on the crystal's structure and ground state.", "The gap of a halide in r²SCAN is typically 25 to 35% too narrow, by our tests."], "caution": "Some of these results are doubtful; see the notes after them.", "structure": {"cell": {"a": 4.047, "c": 13.049}, "sites": [["K", "4e", 0, 0, 0.3549], ["Zn", "2a", 0, 0, 0], ["F", "4c", 0, 0.5, 0], ["F", "4e", 0, 0, 0.1548]], "relaxed_in": "r²SCAN", "starting_structure": "a measured one from the Crystallography Open Database"}, "values": {"net_doping_per_cm3": [1e+18, 1e+19, 1e+20, 1e+21], "seebeck_coefficient_microvolt_per_K": {"300 K": [590, 392, 196, 77], "600 K": [702, 504, 311, 162], "900 K": [786, 588, 392, 216]}, "seebeck_coefficient_with_scattering_by_density_of_states_microvolt_per_K": {"300 K": [572, 374, 174, -17], "600 K": [636, 437, 240, 59], "900 K": [701, 503, 306, 128]}, "seebeck_coefficient_by_axis_microvolt_per_K": {"a": {"300 K": [590, 392, 196, 77], "600 K": [702, 504, 310, 161], "900 K": [786, 588, 392, 216]}, "c": {"300 K": [874, 682, 514, 318], "600 K": [950, 751, 547, 311], "900 K": [922, 723, 523, 310]}}, "conductivity_over_relaxation_time_1e18_per_ohm_m_s": {"300 K": [0.022, 0.22, 2.1, 14], "600 K": [0.016, 0.16, 1.6, 12], "900 K": [0.012, 0.12, 1.2, 11]}, "conductivity_over_relaxation_time_by_axis_1e18_per_ohm_m_s": {"a": {"300 K": [0.033, 0.33, 3.2, 21], "600 K": [0.024, 0.24, 2.3, 18], "900 K": [0.019, 0.18, 1.8, 16]}, "c": {"300 K": [6.1e-06, 6.3e-05, 0.00075, 0.054], "600 K": [6e-05, 0.0006, 0.0065, 0.1], "900 K": [0.00011, 0.0011, 0.011, 0.13]}}, "fermi_level_below_the_valence_band_top_eV": {"300 K": [-0.13, -0.07, 0.0, 0.13], "600 K": [-0.31, -0.19, -0.06, 0.08], "900 K": [-0.52, -0.34, -0.16, 0.03]}, "conductivity_mass_in_electron_masses": {"300 K": [1.3, 1.3, 1.3, 2.0], "600 K": [1.7, 1.7, 1.8, 2.3], "900 K": [2.3, 2.3, 2.3, 2.6]}, "seebeck_mass_in_electron_masses": {"300 K": [2.1, 2.1, 2.0, 2.7], "600 K": [2.5, 2.5, 2.6, 3.4], "900 K": [3.2, 3.2, 3.3, 3.7]}, "highest_power_factor_over_relaxation_time_1e10_W_per_m_K2_s": {"300 K": 8.4, "600 K": 32, "900 K": 50}, "doping_at_that_power_factor_per_cm3": {"300 K": 1e+21, "600 K": 1e+21, "900 K": 1e+21}, "seebeck_coefficient_at_that_power_factor_microvolt_per_K": {"300 K": 77, "600 K": 162, "900 K": 216}, "with_a_coefficient_of_at_least_100_microvolt_per_K": {"highest_power_factor_over_relaxation_time_1e10_W_per_m_K2_s": {"300 K": 8.3}, "doping_at_that_power_factor_per_cm3": {"300 K": 1e+20}, "seebeck_coefficient_at_that_power_factor_microvolt_per_K": {"300 K": 170}}, "gap_of_these_bands_eV": 6.79}, "ground_state": {"method": "r²SCAN", "program": "dft", "energy_above_hull_meV_per_atom": 0, "magnetic_order": "none"}, "notes_on_the_results": {"notes": ["The bands are r²SCAN's, corrected by a fit to HSE06's own levels at 51 k-points. Near the edges the fit misses a point that is left out of it by about 3 meV, on average.", "The bands have a gap of 6.79 eV, against a gap of 5.10 eV in r²SCAN with spin–orbit coupling.", "Within 0.3 eV of their top, the valence bands have maxima at the zone-boundary point k = (0.5, 0.5, 0) (one valley) and at the zone-boundary point k = (0.5, 0.5, 0) (one valley, 0.24 eV lower). Here k is in the reciprocal axes of the conventional cell. Valleys with a barrier of under 15 meV between them count as one.", "The values without an axis are for grains of all orientations side by side. It can conduct under 5% as well along c as it does at best, so the coefficient there is of little use.", "The highest power factor is sought among the dopings of 10¹⁷ to 10²¹ per cm³ that give the coefficient the carriers' own sign, and leave the Fermi level within 0.5 eV of the gap. At 300, 600 and 900 K it is still rising at one of those limits. At 300 K its coefficient is under 100 μV/K in size, so the carriers' own conduction of heat would leave a poor thermoelectric."]}, "run_times": {"this_property": ["r²SCAN+SOC single point with band energies, 2 runs (7 atoms, 100 k-points): 9 s (bands at 48 k-points) and 12 s (bands at 94 k-points) on 16 vCPUs (Intel Xeon).", "r²SCAN+SOC single point with band energies, 4 runs (7 atoms, 100 k-points): from 12 s (bands at 3 k-points) to 19 s (bands at 16 k-points) on 4 vCPUs (Intel Xeon), summing to 64 s.", "Gaussian-process model of a hybrid's correction to the bands, 3 runs: 1 to 2 s each on 4 vCPUs (AMD EPYC), summing to 4 s.", "HSE06+SOC single point with band energies, 2 runs (7 atoms, 75 k-points, light settings): 48 s (bands at 17 k-points) and 56 s (bands at 22 k-points) on 16 vCPUs (Intel Xeon).", "BoltzTraP2, band interpolation and Boltzmann transport (7 atoms, 3 bands, 138 irreducible k-points): 5 s on 4 vCPUs (AMD EPYC).", "BoltzTraP2, band interpolation and search for valleys (7 atoms, 3 bands, 138 irreducible k-points): 4 s on 4 vCPUs (AMD EPYC).", "Together these used 38 vCPU-minutes."]}}